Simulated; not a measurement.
{"formula": "Ti2TaRh3", "space_group": "P2/m", "property": "magnetic ground state among collinear orders", "method": {"name": "r²SCAN", "program": "dft", "known_error": "On metals with no moment on V to Ni or in an f shell in our tests, it told rightly whether a magnet has a net moment or is an antiferromagnet in 4 of 7, gave moments to 7 of 18 that have no magnetic order, and made weak magnets' moments several times too large. Its competing phases and elements may have used any of our builds. Put on one zero, their energies agreed within 0.13 meV per atom in nine of ten, but about one magnetic run in fifty ended in another state."}, "notes": ["The moments are spins alone, and a site's is that within a sphere whose radius is about 0.4 of its atom's shortest bond.", "The values with spin–orbit coupling rest on a further run, with no atom moved and the spins started along c. All the others leave it out."], "caution": "Some of these results are doubtful; see the notes after them.", "structure": {"cell": {"a": 4.597, "b": 2.931, "c": 6.779, "beta": 99.05}, "sites": [["Ti", "2m", 0.302, 0, 0.6733], ["Ta", "1a", 0, 0, 0], ["Rh", "1e", 0.5, 0.5, 0], ["Rh", "2n", 0.2116, 0.5, 0.3492]], "relaxed_in": "r²SCAN", "starting_structure": "a calculated one from the Alexandria database"}, "values": {"magnetic_order": "antiferromagnetic", "kind_of_order_is_decided_in_this_method": true, "net_moment_μB_per_formula_unit": 0.0, "site_moments_μB": {"Ti": [0.15, -0.15], "Ta": [0.2, -0.2]}, "with_spin_orbit": {"sizes_of_spin_moments_μB": {"Ti": 0.15, "Ta": 0.2}}, "without_it_on_the_same_k_points": {"sizes_of_spin_moments_μB": {"Ti": 0.15, "Ta": 0.2}}, "list_of_orders": [{"order": "spins opposed in half of the Ti–Ti pairs at 3.30 Å (no moment on Ta)", "energy_meV_per_magnetic_atom": -2.0}, {"order": "no moments", "energy_meV_per_magnetic_atom": 0}]}, "ground_state": {"method": "r²SCAN", "program": "dft", "energy_above_hull_meV_per_atom": 56}, "notes_on_the_results": {"notes": ["By their coarse meshes of k-points, the list's energies can be several meV off.", "The crystal's relaxation began in space group Cmmm with 6 atoms in the primitive cell, and didn't keep that symmetry.", "Spins are parallel out to 2.93 Å, and opposed in all of the Ti–Ti pairs at 3.19 Å and in none at 3.34 Å. The spins form (100) layers 1.4 to 1.8 Å apart, three up and three down. Only some starts reach its moments, and DFT often gives such a metal moments that the real one lacks, so this one's may not be real.", "This is the lowest state found from 14 collinear starts. The list's distances and energies, per Ti or Ta atom, are from rougher runs with fewer k-points, on the structure to which parallel spins first relaxed. The order that ends lowest has half of Ta–Ti at 3.21 Å and half of Ti–Ti at 3.30 Å opposed. With the two compared states relaxed and with the full k-points, this state lies 5.4 meV per Ti or Ta atom below the state without moments.", "The state without moments gains 90 meV per Ti or Ta atom by a distortion that changes the crystal's symmetry, to which an opposed order led, and the comparison allows for that."]}}